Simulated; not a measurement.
{"pair": "Ga–Pb", "atomic_numbers": [31, 82], "series": ["Short-range repulsion between Ga and another atom", "Short-range repulsion between Pb and another atom"], "about": "The energy of two neutral atoms as they're pushed together, over that of the separate atoms in the same method. It sets how an ion scatters and slows in plasma etching, sputtering and implantation. Each value is that of the lowest electronic state found with the nuclei at rest. A real collision can be too fast to stay in that state, and can eject electrons, and in a solid the neighbours change the last few eV.", "method": "All-electron calculations in PySCF, spin-unrestricted, with scalar relativity (spin-free X2C), Gaussian nuclei, density fitting and no spin–orbit coupling. The basis is Dyall's uncontracted all-electron triple-zeta one, to which we added even-tempered diffuse functions, and d and f functions in its gaps. It has no counterpoise correction. Of the functionals, r²SCAN is the main one, and only ωB97M-V has a term for dispersion.", "search": "At each distance r²SCAN searched the spins and the numbers of filled σ, π, δ and φ orbitals, in the like double-zeta basis, with real orbitals and the symmetry C2v. It moved one electron at a time, tried the neighbouring distances' configurations and orbitals, and tried opposite spins on the two atoms. The other methods ranked up to twelve of its configurations within 2 eV of its lowest, in that basis. Its own lowest few and each of theirs were then run in the triple-zeta basis, where each method gives its lowest. They all start from r²SCAN's orbitals, so they can miss a state that it puts higher or lacks, as where Hartree–Fock would part the two spins further, or slide into another of the same symmetry. No solution's stability was tested, so one may be a saddle point, and too high. For each free atom, up to eight within 2 eV were run in every method. A d-block atom was also run from every high-spin filling of its s and d orbitals, and of their hybrids. Under about 100 eV, Hartree–Fock then made a like search of its own for the pair, and gives the lower of its two results. MP2 and CCSD(T) weren't run on that search's states.", "correlated_methods": "CCSD(T) is unrestricted MP2 in the triple-zeta basis, plus the difference between CCSD(T) and MP2 in the double-zeta one, without its highest empty orbitals. For the pair it's the lowest over the configurations that are lowest in r²SCAN, ωB97M-V or MP2. A run with an amplitude over 0.6 has broken down, and isn't counted, for the pair or for an atom. CCSD(T) also needs the same Hartree–Fock determinant in both bases. So under 100 eV it isn't given where a jump in the difference between their MP2 correlation energies suggests otherwise, as at about 0.2% of points. MP2 and CCSD(T) correlate the outer 27 of the 113 electrons, and are given only at distances where a gap still lies between those and the rest. In MP2 tests of four heavy pairs that freeze shallow shells, that raised the repulsion by up to 4% at 20 to 110 eV, and by up to 16% at a few eV.", "formulas": "ZBL, Kr–C and Molière aren't calculations of this pair. They're the general screened Coulomb formulas that simulators of sputtering and implantation use, with the last two on Firsov's screening length, as in SDTrimSP's manual (Mutzke et al., report IPP 2019-02).", "numerical_checks": "A sample of 89 pairs was searched again, about twice as widely. Atoms with open d shells are the hardest to search, and there is one such atom in 39 of those pairs, and two in 14. Of the sample's 1845 distances, the second search was over 0.05 eV lower at 5 (at worst by 0.08 eV, for Mg–La at 2.2 Å, or 4% of its energy of 2.11 eV), and the first at 4 (at worst by 0.12 eV, for Br–Zr at 2 Å, or 7.1% of its energy of -1.67 eV). At 24 test geometries of 12 pairs, a much finer grid, exact integrals on the same density, and dropping fewer nearly dependent functions each moved r²SCAN's repulsion by at most 0.004 eV, and at most 0.7%.", "lab_check": "This sort of pair hasn't been checked against measurements, which we have only for pairs of noble gases. Pairs of noble gases missed our check against 26 curves of 14 pairs, which were fitted to the scattering of fast beams between 1954 and 1974, and mostly come from one review (Leonas, Sov. Phys. Usp. 15, 266 (1973)). At the middles of those curves, from 0.4 to 78 eV, r²SCAN's closest approach is off by a mean 5.4% (the mark was 5%, the signed mean is +3.7% and the worst 13%), CCSD(T)'s by 5.4% and the ZBL formula's by 9.7%. In its changes between pairs, of a mean 0.61 Å, r²SCAN is off by 21% (the mark was a third), with the right sign in 219 of the 222 over 0.1 Å.", "doubts": ["All the methods lack spin–orbit coupling, which is strong in Pb. In rough tests of six pairs with W, Pt, Pb or Bi (smeared r²SCAN without spin, in the double-zeta basis), it raised the repulsion by 8 to 48% at 2 to 5 eV, and moved it by up to 5% near 35 eV, and by at most 0.6% over 200 eV. So the last few eV are probably too low, and the free atom's spin needn't be the real one's."], "free_atoms_in_r²SCAN": {"Ga": {"spin": 1, "highest_filled_level_eV": -3.18}, "Pb": {"spin": 2, "highest_filled_level_eV": -4.2}}, "energies_eV": [{"distance_Å": 0.35, "r²SCAN": 8813.6, "LDA": 8792.8, "PBE0": 8808.2, "ωB97M-V": 8812.9, "Hartree–Fock": 8820.5, "ZBL": 9610.7, "Kr–C": 8655.9, "Molière": 9852.8}, {"distance_Å": 0.4, "r²SCAN": 6072.7, "LDA": 6056.0, "PBE0": 6068.9, "ωB97M-V": 6073.1, "Hartree–Fock": 6079.7, "ZBL": 6620.2, "Kr–C": 5907.4, "Molière": 7033.7}, {"distance_Å": 0.45, "r²SCAN": 4298.9, "LDA": 4284.5, "PBE0": 4295.8, "ωB97M-V": 4299.2, "Hartree–Fock": 4305.4, "ZBL": 4689.3, "Kr–C": 4140.7, "Molière": 5127.5}, {"distance_Å": 0.5, "r²SCAN": 3075.4, "LDA": 3063.2, "PBE0": 3072.9, "ωB97M-V": 3075.8, "Hartree–Fock": 3080.5, "ZBL": 3397.5, "Kr–C": 2967.3, "Molière": 3795.9}, {"distance_Å": 0.6, "r²SCAN": 1624.4, "LDA": 1616.3, "PBE0": 1622.9, "ωB97M-V": 1624.9, "Hartree–Fock": 1626.8, "ZBL": 1879.7, "Kr–C": 1606.1, "Molière": 2149.5}, {"distance_Å": 0.7, "r²SCAN": 921.8, "LDA": 916.0, "PBE0": 921.2, "ωB97M-V": 922.7, "Hartree–Fock": 924.5, "ZBL": 1096.2, "Kr–C": 916.8, "Molière": 1255.0}, {"distance_Å": 0.8, "r²SCAN": 554.6, "LDA": 549.7, "PBE0": 554.4, "ωB97M-V": 555.5, "Hartree–Fock": 558.6, "MP2": 556.1, "CCSD(T)": 556.7, "ZBL": 664.9, "Kr–C": 543.7, "Molière": 748.5}, {"distance_Å": 0.9, "r²SCAN": 342.8, "LDA": 338.8, "PBE0": 343.0, "ωB97M-V": 343.8, "Hartree–Fock": 347.5, "MP2": 343.7, "CCSD(T)": 344.6, "ZBL": 416.1, "Kr–C": 331.5, "Molière": 453.6}, {"distance_Å": 1.0, "r²SCAN": 213.8, "LDA": 210.5, "PBE0": 214.1, "ωB97M-V": 214.7, "Hartree–Fock": 218.1, "MP2": 214.0, "CCSD(T)": 214.9, "ZBL": 267.2, "Kr–C": 206.3, "Molière": 278.4}, {"distance_Å": 1.1, "r²SCAN": 133.7, "LDA": 131.0, "PBE0": 134.0, "ωB97M-V": 134.5, "Hartree–Fock": 137.2, "MP2": 133.4, "CCSD(T)": 134.3, "ZBL": 175.6, "Kr–C": 130.3, "Molière": 172.6}, {"distance_Å": 1.2, "r²SCAN": 84.31, "LDA": 82.1, "PBE0": 84.68, "ωB97M-V": 85.05, "Hartree–Fock": 87.37, "MP2": 83.94, "CCSD(T)": 84.7, "ZBL": 117.7, "Kr–C": 83.28, "Molière": 107.9}, {"distance_Å": 1.3, "r²SCAN": 53.67, "LDA": 51.8, "PBE0": 54.06, "ωB97M-V": 54.37, "Hartree–Fock": 56.52, "MP2": 53.28, "CCSD(T)": 53.98, "ZBL": 80.42, "Kr–C": 53.71, "Molière": 67.89}, {"distance_Å": 1.4, "r²SCAN": 34.31, "LDA": 32.67, "PBE0": 34.7, "ωB97M-V": 34.96, "Hartree–Fock": 37.04, "MP2": 33.95, "CCSD(T)": 34.59, "ZBL": 55.87, "Kr–C": 34.89, "Molière": 42.98}, {"distance_Å": 1.5, "r²SCAN": 21.86, "LDA": 20.4, "PBE0": 22.25, "ωB97M-V": 22.48, "Hartree–Fock": 24.53, "MP2": 21.56, "CCSD(T)": 22.14, "ZBL": 39.41, "Kr–C": 22.81, "Molière": 27.35}, {"distance_Å": 1.6, "r²SCAN": 13.75, "LDA": 12.43, "PBE0": 14.12, "ωB97M-V": 14.33, "Hartree–Fock": 16.34, "MP2": 13.53, "CCSD(T)": 14.04, "ZBL": 28.19, "Kr–C": 14.98, "Molière": 17.49}, {"distance_Å": 1.8, "r²SCAN": 4.897, "LDA": 3.777, "PBE0": 5.198, "ωB97M-V": 5.401, "Hartree–Fock": 7.272, "MP2": 4.872, "CCSD(T)": 5.166, "ZBL": 14.95, "Kr–C": 6.542, "Molière": 7.227}, {"distance_Å": 2.0, "r²SCAN": 1.052, "LDA": 0.083, "PBE0": 1.287, "ωB97M-V": 1.482, "Hartree–Fock": 2.689, "MP2": 1.126, "CCSD(T)": 1.289, "ZBL": 8.24, "Kr–C": 2.895, "Molière": 3.024}, {"distance_Å": 2.2, "r²SCAN": -0.953, "LDA": -1.54, "PBE0": -0.756, "ωB97M-V": -0.508, "Hartree–Fock": 0.389, "MP2": -0.912, "CCSD(T)": -0.669, "ZBL": 4.68, "Kr–C": 1.294, "Molière": 1.278}, {"distance_Å": 2.4, "r²SCAN": -1.863, "LDA": -2.364, "PBE0": -1.69, "ωB97M-V": -1.425, "Hartree–Fock": -0.672, "MP2": -1.761, "CCSD(T)": -1.586, "ZBL": 2.718, "Kr–C": 0.583, "Molière": 0.545}], "closest_approach": {"about": "The turning point of a head-on collision with that energy in the centre-of-mass frame, by interpolating each method's energies.", "values": [{"energy_eV": 1, "distance_Å": {"r²SCAN": 2.004, "LDA": 1.932, "PBE0": 2.021, "ωB97M-V": 2.037, "Hartree–Fock": 2.131, "MP2": 2.009, "CCSD(T)": 2.022, "ZBL": 2.784, "Kr–C": 2.264, "Molière": 2.257}, "formulas'_errors_in_%_of_r²SCAN's_distance": {"ZBL": 38.9, "Kr–C": 13.0, "Molière": 12.7}, "of_the_methods_but_Hartree–Fock": {"spread_in_%_of_r²SCAN's_distance": 5.2, "against_ZBL": "all stop the atoms closer together"}}, {"energy_eV": 3, "distance_Å": {"r²SCAN": 1.881, "LDA": 1.831, "PBE0": 1.895, "ωB97M-V": 1.905, "Hartree–Fock": 1.981, "MP2": 1.883, "CCSD(T)": 1.893, "ZBL": 2.363, "Kr–C": 1.991, "Molière": 2.002}, "formulas'_errors_in_%_of_r²SCAN's_distance": {"ZBL": 25.6, "Kr–C": 5.9, "Molière": 6.4}, "of_the_methods_but_Hartree–Fock": {"spread_in_%_of_r²SCAN's_distance": 3.9, "against_ZBL": "all stop the atoms closer together"}}, {"energy_eV": 10, "distance_Å": {"r²SCAN": 1.666, "LDA": 1.641, "PBE0": 1.672, "ωB97M-V": 1.677, "Hartree–Fock": 1.724, "MP2": 1.663, "CCSD(T)": 1.671, "ZBL": 1.934, "Kr–C": 1.697, "Molière": 1.726}, "formulas'_errors_in_%_of_r²SCAN's_distance": {"ZBL": 16.1, "Kr–C": 1.9, "Molière": 3.6}, "of_the_methods_but_Hartree–Fock": {"spread_in_%_of_r²SCAN's_distance": 2.1, "against_ZBL": "all stop the atoms closer together"}}, {"energy_eV": 30, "distance_Å": {"r²SCAN": 1.43, "LDA": 1.418, "PBE0": 1.433, "ωB97M-V": 1.435, "Hartree–Fock": 1.451, "MP2": 1.427, "CCSD(T)": 1.432, "ZBL": 1.581, "Kr–C": 1.435, "Molière": 1.479}, "formulas'_errors_in_%_of_r²SCAN's_distance": {"ZBL": 10.6, "Kr–C": 0.4, "Molière": 3.5}, "of_the_methods_but_Hartree–Fock": {"spread_in_%_of_r²SCAN's_distance": 1.1, "against_ZBL": "all stop the atoms closer together"}}, {"energy_eV": 100, "distance_Å": {"r²SCAN": 1.163, "LDA": 1.158, "PBE0": 1.163, "ωB97M-V": 1.164, "Hartree–Fock": 1.17, "MP2": 1.162, "CCSD(T)": 1.164, "ZBL": 1.242, "Kr–C": 1.159, "Molière": 1.216}, "formulas'_errors_in_%_of_r²SCAN's_distance": {"ZBL": 6.8, "Kr–C": -0.3, "Molière": 4.6}, "of_the_methods_but_Hartree–Fock": {"spread_in_%_of_r²SCAN's_distance": 0.6, "against_ZBL": "all stop the atoms closer together"}}, {"energy_eV": 300, "distance_Å": {"r²SCAN": 0.928, "LDA": 0.925, "PBE0": 0.928, "ωB97M-V": 0.929, "Hartree–Fock": 0.931, "MP2": 0.929, "CCSD(T)": 0.929, "ZBL": 0.973, "Kr–C": 0.921, "Molière": 0.985}, "formulas'_errors_in_%_of_r²SCAN's_distance": {"ZBL": 4.9, "Kr–C": -0.8, "Molière": 6.1}, "of_the_methods_but_Hartree–Fock": {"spread_in_%_of_r²SCAN's_distance": 0.4, "against_ZBL": "all stop the atoms closer together"}}, {"energy_eV": 1000, "distance_Å": {"r²SCAN": 0.685, "LDA": 0.684, "PBE0": 0.685, "ωB97M-V": 0.685, "Hartree–Fock": 0.685, "ZBL": 0.718, "Kr–C": 0.684, "Molière": 0.744}, "formulas'_errors_in_%_of_r²SCAN's_distance": {"ZBL": 4.8, "Kr–C": -0.1, "Molière": 8.6}, "of_the_methods_but_Hartree–Fock": {"spread_in_%_of_r²SCAN's_distance": 0.2, "against_ZBL": "all stop the atoms closer together"}}, {"energy_eV": 3000, "distance_Å": {"r²SCAN": 0.504, "LDA": 0.503, "PBE0": 0.504, "ωB97M-V": 0.504, "Hartree–Fock": 0.504, "ZBL": 0.52, "Kr–C": 0.4983, "Molière": 0.541}, "formulas'_errors_in_%_of_r²SCAN's_distance": {"ZBL": 3.3, "Kr–C": -1.1, "Molière": 7.3}, "of_the_methods_but_Hartree–Fock": {"spread_in_%_of_r²SCAN's_distance": 0.1, "against_ZBL": "all stop the atoms closer together"}}]}, "momentum_transfer_cross_section": {"about": "The classical scattering integral of 1 − cos θ over the impact area, at that energy in the centre-of-mass frame, by our own quadrature. A calculated curve counts only where it's positive, so the pair's attraction is left out. The nuclear stopping is the energy that the moving atom loses to one at rest, integrated over the impact area, and so is that area times half its loss in a head-on collision. It's for the elements' mean masses, and leaves out electronic stopping.", "values": [{"energy_eV": 100, "area_Å²": {"r²SCAN": 4.84, "LDA": 4.8, "PBE0": 4.85, "ωB97M-V": 4.86, "Hartree–Fock": 4.91, "MP2": 4.83, "CCSD(T)": 4.85, "ZBL": 5.59, "Kr–C": 4.8, "Molière": 5.22}, "formulas'_errors_in_%_of_r²SCAN's_area": {"ZBL": 15.5, "Kr–C": -0.9, "Molière": 7.8}, "nuclear_stopping": {"Ga on Pb": {"energy_in_the_laboratory_eV": 134, "eV_Å²": {"r²SCAN": 244.0, "ZBL": 282.0}}, "Pb on Ga": {"energy_in_the_laboratory_eV": 397, "eV_Å²": {"r²SCAN": 725.0, "ZBL": 837.0}}}}, {"energy_eV": 300, "area_Å²": {"r²SCAN": 3.17, "LDA": 3.15, "PBE0": 3.17, "ωB97M-V": 3.17, "Hartree–Fock": 3.19, "MP2": 3.17, "CCSD(T)": 3.17, "ZBL": 3.5, "Kr–C": 3.11, "Molière": 3.51}, "formulas'_errors_in_%_of_r²SCAN's_area": {"ZBL": 10.6, "Kr–C": -1.6, "Molière": 10.8}, "nuclear_stopping": {"Ga on Pb": {"energy_in_the_laboratory_eV": 401, "eV_Å²": {"r²SCAN": 478.0, "ZBL": 529.0}}, "Pb on Ga": {"energy_in_the_laboratory_eV": 1192, "eV_Å²": {"r²SCAN": 1420.0, "ZBL": 1570.0}}}}, {"energy_eV": 1000, "area_Å²": {"r²SCAN": 1.8, "LDA": 1.79, "PBE0": 1.8, "ωB97M-V": 1.8, "Hartree–Fock": 1.8, "ZBL": 1.96, "Kr–C": 1.78, "Molière": 2.08}, "formulas'_errors_in_%_of_r²SCAN's_area": {"ZBL": 9.3, "Kr–C": -1.0, "Molière": 15.9}, "nuclear_stopping": {"Ga on Pb": {"energy_in_the_laboratory_eV": 1337, "eV_Å²": {"r²SCAN": 906.0, "ZBL": 989.0}}, "Pb on Ga": {"energy_in_the_laboratory_eV": 3972, "eV_Å²": {"r²SCAN": 2690.0, "ZBL": 2940.0}}}}, {"energy_eV": 3000, "area_Å²": {"r²SCAN": 0.991, "LDA": 0.989, "PBE0": 0.991, "ωB97M-V": 0.991, "Hartree–Fock": 0.992, "ZBL": 1.07, "Kr–C": 0.981, "Molière": 1.16}, "formulas'_errors_in_%_of_r²SCAN's_area": {"ZBL": 8.2, "Kr–C": -1.1, "Molière": 17.4}, "nuclear_stopping": {"Ga on Pb": {"energy_in_the_laboratory_eV": 4010, "eV_Å²": {"r²SCAN": 1500.0, "ZBL": 1620.0}}, "Pb on Ga": {"energy_in_the_laboratory_eV": 11915, "eV_Å²": {"r²SCAN": 4450.0, "ZBL": 4810.0}}}}]}, "electronic_states": {"about": "In r²SCAN. The screening is the energy as a share of the bare nuclei's repulsion. The spin is the excess of electrons with one spin over those with the other, or 2S. Where S² is well over S(S + 1), the determinant mixes several spin states, and its spin needn't be the true ground state's. Other methods' spins are given where their lowest configuration's differs. A dipole is positive if the second atom's end is. The next configuration's energy is over the lowest's, and is given only where one that was run lies within 1 eV. It has to differ in its numbers of σ, π, δ or φ electrons, or of doubly filled orbitals.", "values": [{"distance_Å": 0.35, "screening": 0.0843, "electrons": "40 σ, 46 π, 20 δ, 7 φ", "spin": 3, "S²": 3.76, "highest_filled_level_eV": -3.26, "dipole_D": -0.89, "next_configuration_eV": 0.01, "starts_tried": 22}, {"distance_Å": 0.4, "screening": 0.0664, "electrons": "40 σ, 47 π, 20 δ, 6 φ", "S²": 1.68, "highest_filled_level_eV": -4.25, "dipole_D": -3.28, "starts_tried": 17}, {"distance_Å": 0.45, "screening": 0.0529, "electrons": "40 σ, 48 π, 21 δ, 4 φ", "S²": 0.77, "highest_filled_level_eV": -2.89, "dipole_D": -3.25, "next_configuration_eV": 0.61, "starts_tried": 11}, {"distance_Å": 0.5, "screening": 0.042, "electrons": "40 σ, 48 π, 21 δ, 4 φ", "S²": 0.76, "highest_filled_level_eV": -1.61, "dipole_D": -2.93, "next_configuration_eV": 0.16, "starts_tried": 9}, {"distance_Å": 0.6, "screening": 0.0266, "electrons": "41 σ, 48 π, 20 δ, 4 φ", "S²": 0.75, "highest_filled_level_eV": -2.2, "dipole_D": 1.62, "next_configuration_eV": 0.74, "starts_tried": 8}, {"distance_Å": 0.7, "screening": 0.0176, "electrons": "41 σ, 48 π, 20 δ, 4 φ", "S²": 0.75, "highest_filled_level_eV": -2.01, "dipole_D": -1.03, "starts_tried": 8}, {"distance_Å": 0.8, "screening": 0.0121, "electrons": "41 σ, 48 π, 20 δ, 4 φ", "S²": 0.75, "highest_filled_level_eV": -2.29, "dipole_D": -3.16, "starts_tried": 7}, {"distance_Å": 0.9, "screening": 0.00843, "electrons": "41 σ, 48 π, 20 δ, 4 φ", "S²": 0.75, "highest_filled_level_eV": -5.75, "dipole_D": -1.03, "starts_tried": 6}, {"screening": 0.00584, "electrons": "41 σ, 48 π, 20 δ, 4 φ", "S²": 0.76, "highest_filled_level_eV": -6.4, "dipole_D": -0.43, "next_configuration_eV": 0.46, "starts_tried": 6}, {"distance_Å": 1.1, "screening": 0.00402, "electrons": "42 σ, 47 π, 20 δ, 4 φ", "S²": 0.76, "highest_filled_level_eV": -6.14, "dipole_D": 0.05, "next_configuration_eV": 0.54, "starts_tried": 6}, {"distance_Å": 1.2, "screening": 0.00276, "electrons": "42 σ, 47 π, 20 δ, 4 φ", "S²": 0.76, "highest_filled_level_eV": -5.82, "dipole_D": 0.26, "starts_tried": 6}, {"distance_Å": 1.3, "screening": 0.00191, "electrons": "42 σ, 47 π, 20 δ, 4 φ", "S²": 0.76, "highest_filled_level_eV": -5.57, "dipole_D": 0.3, "starts_tried": 6}, {"distance_Å": 1.4, "screening": 0.00131, "electrons": "42 σ, 47 π, 20 δ, 4 φ", "S²": 0.76, "highest_filled_level_eV": -5.36, "dipole_D": 0.26, "starts_tried": 9}, {"distance_Å": 1.5, "screening": 0.000896, "electrons": "42 σ, 47 π, 20 δ, 4 φ", "S²": 0.76, "highest_filled_level_eV": -5.18, "dipole_D": 0.2, "starts_tried": 10}, {"distance_Å": 1.6, "screening": 0.000601, "electrons": "42 σ, 47 π, 20 δ, 4 φ", "S²": 0.76, "highest_filled_level_eV": -5.02, "dipole_D": 0.12, "starts_tried": 10}, {"distance_Å": 1.8, "screening": 0.000241, "electrons": "42 σ, 47 π, 20 δ, 4 φ", "S²": 0.76, "highest_filled_level_eV": -4.74, "dipole_D": -0.04, "next_configuration_eV": 0.79, "starts_tried": 11}, {"distance_Å": 2.0, "screening": 5.75e-05, "electrons": "42 σ, 47 π, 20 δ, 4 φ", "S²": 0.76, "highest_filled_level_eV": -4.48, "dipole_D": -0.17, "spin_in_other_methods": {"Hartree–Fock": 3, "MP2": 3}, "next_configuration_eV": 0.1, "starts_tried": 13}, {"distance_Å": 2.2, "screening": -5.73e-05, "electrons": "43 σ, 46 π, 20 δ, 4 φ", "spin": 3, "S²": 3.76, "highest_filled_level_eV": -4.52, "dipole_D": 0.28, "next_configuration_eV": 0.43, "starts_tried": 14}, {"distance_Å": 2.4, "screening": -0.000122, "electrons": "43 σ, 46 π, 20 δ, 4 φ", "spin": 3, "S²": 3.76, "highest_filled_level_eV": -4.68, "dipole_D": 0.06, "next_configuration_eV": 0.84, "starts_tried": 14}]}, "convergence_with_the_basis": [{"distance_Å": 0.5, "r²SCAN_eV": {"double_zeta": 3116.7, "triple_zeta": 3075.4, "quadruple_zeta": 3070.8}, "triple_over_quadruple_in_%": 0.1}, {"distance_Å": 0.9, "r²SCAN_eV": {"double_zeta": 347.6, "triple_zeta": 342.8, "quadruple_zeta": 341.4}, "triple_over_quadruple_in_%": 0.4}, {"distance_Å": 1.4, "r²SCAN_eV": {"double_zeta": 34.74, "triple_zeta": 34.31, "quadruple_zeta": 34.12}, "triple_over_quadruple_in_%": 0.5}, {"distance_Å": 1.8, "r²SCAN_eV": {"double_zeta": 5.016, "triple_zeta": 4.897, "quadruple_zeta": 4.84}, "triple_over_quadruple_in_%": 1.2}], "against_VASP": {"about": "How close VASP's PAW files can come. These are other runs than those above: r²SCAN without spin and with Fermi smearing of 0.3 eV, for the pair and its atoms, so that both codes treat spin and occupations alike. The values are free energies. VASP had its PBE-made files, a cubic box of 11 Å and the stated cutoff. Its error is against PySCF with all electrons, and includes those of its frozen cores, its overlapping spheres, its cutoff and its box, and that of PySCF's basis. The box's reached 3.5% in tests with Cs, at 3 eV. VASP's error is given as a percentage only where the all-electron repulsion is over 3 eV. A null is a run that didn't converge or finish, as VASP's may not where its spheres overlap far.", "values": [{"distance_Å": 1.1, "all_electrons_eV": 133.6, "VASP_eV": {"Ga and Pb at 400 eV": 54.37, "Ga_d and Pb_d at 400 eV": 82.69, "Ga_sv_GW and Pb_sv_GW at 900 eV": 138.4}, "error_in_%": {"Ga and Pb at 400 eV": -59.3, "Ga_d and Pb_d at 400 eV": -38.1, "Ga_sv_GW and Pb_sv_GW at 900 eV": 3.6}}, {"distance_Å": 1.2, "all_electrons_eV": 84.3, "VASP_eV": {"Ga and Pb at 400 eV": 42.15, "Ga_d and Pb_d at 400 eV": 56.17, "Ga_sv_GW and Pb_sv_GW at 900 eV": 84.46}, "error_in_%": {"Ga and Pb at 400 eV": -50.0, "Ga_d and Pb_d at 400 eV": -33.4, "Ga_sv_GW and Pb_sv_GW at 900 eV": 0.2}}, {"distance_Å": 1.3, "all_electrons_eV": 53.66, "VASP_eV": {"Ga and Pb at 400 eV": 31.98, "Ga_d and Pb_d at 400 eV": 39.52, "Ga_sv_GW and Pb_sv_GW at 900 eV": 53.25}, "error_in_%": {"Ga and Pb at 400 eV": -40.4, "Ga_d and Pb_d at 400 eV": -26.3, "Ga_sv_GW and Pb_sv_GW at 900 eV": -0.8}}, {"distance_Å": 1.4, "all_electrons_eV": 34.3, "VASP_eV": {"Ga and Pb at 400 eV": 23.6, "Ga_d and Pb_d at 400 eV": 28.04, "Ga_sv_GW and Pb_sv_GW at 900 eV": 34.21}, "error_in_%": {"Ga and Pb at 400 eV": -31.2, "Ga_d and Pb_d at 400 eV": -18.2, "Ga_sv_GW and Pb_sv_GW at 900 eV": -0.2}}, {"distance_Å": 1.5, "all_electrons_eV": 21.85, "VASP_eV": {"Ga and Pb at 400 eV": 16.83, "Ga_d and Pb_d at 400 eV": 19.56, "Ga_sv_GW and Pb_sv_GW at 900 eV": 21.93}, "error_in_%": {"Ga and Pb at 400 eV": -23.0, "Ga_d and Pb_d at 400 eV": -10.5, "Ga_sv_GW and Pb_sv_GW at 900 eV": 0.4}}, {"distance_Å": 1.6, "all_electrons_eV": 13.74, "VASP_eV": {"Ga and Pb at 400 eV": 11.49, "Ga_d and Pb_d at 400 eV": 13.2, "Ga_sv_GW and Pb_sv_GW at 900 eV": 13.83}, "error_in_%": {"Ga and Pb at 400 eV": -16.3, "Ga_d and Pb_d at 400 eV": -3.9, "Ga_sv_GW and Pb_sv_GW at 900 eV": 0.7}}, {"distance_Å": 1.8, "all_electrons_eV": 4.871, "VASP_eV": {"Ga and Pb at 400 eV": 4.437, "Ga_d and Pb_d at 400 eV": 5.083, "Ga_sv_GW and Pb_sv_GW at 900 eV": 4.908}, "error_in_%": {"Ga and Pb at 400 eV": -8.9, "Ga_d and Pb_d at 400 eV": 4.4, "Ga_sv_GW and Pb_sv_GW at 900 eV": 0.8}}, {"distance_Å": 2.0, "all_electrons_eV": 0.977, "VASP_eV": {"Ga and Pb at 400 eV": 0.863, "Ga_d and Pb_d at 400 eV": 1.055, "Ga_sv_GW and Pb_sv_GW at 900 eV": 0.987}}, {"distance_Å": 2.2, "all_electrons_eV": -0.741, "VASP_eV": {"Ga and Pb at 400 eV": -0.769, "Ga_d and Pb_d at 400 eV": -0.724, "Ga_sv_GW and Pb_sv_GW at 900 eV": -0.736}}, {"distance_Å": 2.4, "all_electrons_eV": -1.472, "VASP_eV": {"Ga and Pb at 400 eV": -1.473, "Ga_d and Pb_d at 400 eV": -1.466, "Ga_sv_GW and Pb_sv_GW at 900 eV": -1.468}}]}, "run_times": ["a free atom's levels in PySCF, in r²SCAN and then Hartree–Fock, to choose its frozen core, 2 runs (1 atoms): 3 to 9 s each on 16 vCPUs (AMD EPYC).", "all-electron runs of a free atom in PySCF: a search of its configurations in r²SCAN, and then LDA, PBE0, ωB97M-V, Hartree–Fock, MP2 and CCSD(T), 2 runs (1 atoms): 23 to 84 s each on 16 vCPUs (AMD EPYC).", "all-electron runs of the pair at each distance in PySCF: a search of its configurations in r²SCAN, and then LDA, PBE0, ωB97M-V, Hartree–Fock, MP2 and CCSD(T) (2 atoms): 4,002 s on 32 vCPUs (AMD EPYC).", "a search of the pair's configurations, in all-electron Hartree–Fock in PySCF (2 atoms): 1,765 s on 32 vCPUs (AMD EPYC).", "all-electron r²SCAN single points without spin in PySCF, of the pair and its atoms (2 atoms): 152 s on 16 vCPUs (AMD EPYC)."]}